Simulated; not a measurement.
{"formula": "K3Ni2PaO6", "space_group": "C2/m", "property": "band gap", "method": {"name": "HSE06, without phonons or spin–orbit coupling, but for the values that name the coupling", "program": "dft", "known_error": "In our tests on 44 magnetic insulators of 3d metals, HSE06 missed the measured gap, mostly an edge of absorption, by 0.7 eV on average, and was usually too wide."}, "notes": ["The least direct gap is taken within one spin.", "HSE06's band edges were sought on its k-mesh, at points where the ground state's bands lie at or near their edges, and where its own levels pointed to a narrower gap. So a place that symmetry doesn't fix is usually taken from those bands, and is only rough.", "Excitations within a partly filled d shell can absorb light far below this gap.", "That is with the moments along c, and is only an estimate, since a magnet's band edges may be other states in the two methods.", "Coordinates of k are in the reciprocal axes of the conventional cell.", "The remaining notes are on the crystal's structure and ground state.", "Few compounds of Pa have been made, so a missing competing phase is likelier than usual.", "r²SCAN+U can choose the wrong magnetic order, or give one to a crystal that really has none."], "caution": "The crystal's structure or ground state is in some doubt; see the notes after the results.", "values": {"band_gap_eV": 4.79, "gap_type": "between opposite spins", "valence_top_at": "zone-boundary point k = (0, 1, 0)", "conduction_bottom_at": "near k = (0.33, 1, 0)", "least_direct_gap_eV": 4.98, "least_direct_gap_at": "near k = (0, 0.56, 0.5)", "band_gap_with_spin_orbit_eV": 4.61, "sizes_of_the_largest_moments_within_atomic_spheres_μB": {"Ni": 1.72}}, "structure": {"cell": {"a": 5.573, "b": 9.68, "c": 6.408, "beta": 106.49}, "sites": [["K", "2a", 0, 0, 0], ["K", "4g", 0, 0.3237, 0], ["Ni", "4h", 0, 0.1666, 0.5], ["Pa", "2d", 0, 0.5, 0.5], ["O", "4i", 0.2257, 0, 0.6867], ["O", "8j", 0.2297, 0.3318, 0.6832]], "relaxed_in": "r²SCAN+U (U = 2.4 eV on Ni)", "starting_structure": "a calculated one from the Alexandria database"}, "ground_state": {"method": "r²SCAN+U", "program": "dft", "energy_above_hull_meV_per_atom": 82, "band_gap_eV": 3.34, "band_gap_with_spin_orbit_eV": 3.16, "magnetic_order": "ferromagnetic", "kind_of_order_is_decided_in_this_method": false}, "notes_on_the_results": {"notes": ["The valence top is in the majority spin, and the conduction bottom in the other.", "The gap with spin–orbit coupling is HSE06's, less the 0.18 eV that the coupling takes from the gap in r²SCAN+U on this structure.", "The remaining notes are on the crystal's structure and ground state.", "The magnetic order is undecided, since the lowest states are too close to rank with confidence."]}, "run_times": {"this_property": ["HSE06 single point with band energies (12 atoms, 36 k-points, bands at 6 k-points, spin-polarised): 3.3 min on 16 vCPUs (Intel Xeon)."]}}